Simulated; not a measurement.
{"formula": "ScZnGaSi", "space_group": "Pmmm", "property": "Bader charges", "method": {"name": "r²SCAN, with Bader's analysis of the density", "program": "our DFT code", "known_error": "In our tests on over 100 crystals, our DFT code's and VASP's mean charges of an element differed by 0.01 e in the median, and by about 0.3 e at most, in perchlorates, where our DFT code's match a calculation with all the electrons."}, "notes": ["A Bader charge is not an oxidation state: in a salt it's usually smaller, and in an alloy it also counts how the atoms share the space.", "Our own script averages the atoms' charges, and gives any maximum of the density on a bond between two like atoms of a non-metal or metalloid to those atoms.", "Electrons between the atoms, as in an electride, count as an atom's unless the density has a maximum there."], "values": {"mean_charges_e": {"Sc": 1.41, "Zn": -0.16, "Ga": -0.37, "Si": -0.89}, "mean_basin_volumes_Å3": {"Sc": 10.7, "Zn": 15.3, "Ga": 17.6, "Si": 20.4}}, "structure": {"cell": {"a": 3.922, "b": 3.972, "c": 4.107}, "sites": [["Sc", "1a", 0, 0, 0], ["Zn", "1g", 0, 0.5, 0.5], ["Ga", "1d", 0.5, 0, 0.5], ["Si", "1f", 0.5, 0.5, 0]], "relaxed_in": "r²SCAN", "starting_structure": "a calculated one from the Alexandria database"}, "ground_state": {"method": "r²SCAN", "program": "our DFT code", "energy_above_hull_meV_per_atom": 84, "magnetic_order": "none"}, "run_times": {"this_property": ["Our DFT code, r²SCAN single point with Bader charges (4 atoms, 3,168 k-points): 27 s on 4 vCPUs (AMD EPYC)."]}}